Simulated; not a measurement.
{"formula": "Y5InGa2", "space_group": "I4/mcm", "property": "Bader charges", "method": {"name": "r²SCAN, with Bader's analysis of an all-electron density by linearised augmented plane waves (LAPW), on the structure that was relaxed by PAW", "program": "The DFT code, after a first analysis in the DFT code", "known_error": "LAPW is used since a first analysis by PAW showed a very flat density between the atoms. There a small change of the density can create, remove or multiply the electrons outside the atoms, and the DFT code warns that even a small error or strain can change an atom's charge by over 1 e. We give no figure for LAPW's own error, and these values are for one functional, one volume and one k-mesh, and for its default basis. A larger basis can still change or remove a faint maximum."}, "notes": ["Sites are numbered by element in the order of the structure's list, and are given only where an element's atoms differ by 0.05 e or more.", "A Bader charge is not an oxidation state: in a salt it's usually smaller, and in an alloy it also counts how the atoms share the space.", "Our own script averages the atoms' charges, and gives any maximum of the density on a bond between two like atoms of a non-metal or metalloid to those atoms.", "Electrons between the atoms, as in an electride, count as an atom's unless the density has a maximum there."], "caution": "The crystal's structure or ground state is in some doubt; see the notes after the results.", "structure": {"cell": {"a": 7.771, "c": 14.323}, "sites": [["Y", "4c", 0, 0, 0], ["Y", "16l", 0.168, 0.668, 0.1424], ["In", "4a", 0, 0, 0.25], ["Ga", "8h", 0.3767, 0.8767, 0]], "relaxed_in": "r²SCAN", "starting_structure": "a calculated one from the Alexandria database"}, "values": {"mean_charges_e": {"Y": 1.4, "In": -2.69, "Ga": -2.14}, "charges_of_unlike_sites_e": {"Y1": 1.47, "Y2": 1.39}, "mean_basin_volumes_Å3": {"Y": 20.1, "In": 48.0, "Ga": 33.6}, "electrons_outside_the_atoms_per_formula_unit": 0.05}, "ground_state": {"method": "r²SCAN", "program": "dft", "energy_above_hull_meV_per_atom": 0, "magnetic_order": "ferromagnetic", "kind_of_order_is_decided_in_this_method": false}, "notes_on_the_results": {"notes": ["The density has maxima away from the nuclei, whose 0.05 electrons per formula unit belong to no atom.", "Those maxima are faint: on the way to a nearby nucleus the density falls by at most 0.19%. The charges of a formula unit's atoms add up to the electrons outside the atoms, and so depend on them too.", "No other run in this record confirms LAPW's figures.", "The LAPW run was spin-polarised, and its cell of 16 atoms ended with an absolute magnetisation of 2.84 μB, for the first analysis's 2.82. Its warning lost_moment compares with the moments that it began with.", "The remaining notes are on the crystal's structure and ground state.", "The magnetic order is undecided, since a rougher run with opposed spins, which are slight within the atomic spheres, ended near or below parallel spins and wasn't followed up. DFT often gives a metal weak moments that the real one lacks, so this one's may not be real."]}, "run_times": {"this_property": ["r²SCAN single point with Bader charges, 2 runs (16 atoms, 200 k-points, spin-polarised): 51 to 76 s each on 16 vCPUs (AMD EPYC).", "r²SCAN all-electron LAPW single point with Bader charges (16 atoms, 200 k-points, spin-polarised): 18 min on 4 vCPUs (Intel Xeon).", "Together these used 1.7 vCPU-hours."]}}